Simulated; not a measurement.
{"title": "On δ-ZnCl₂(100), one Zn atom takes 1 C₂H₅ in exchange for the surface's halide", "sort": "ligand exchange", "process": "A model of a step in thermal atomic layer etching. Materials and reagents are varied systematically, so this pair needn't be a known or workable etch.", "surface": "δ-ZnCl₂(100). The reacting atom is one of the top Zn atoms, chosen for its low coordination. It starts with 4 Cl as neighbours, of which no Cl is terminal.", "notation": "Each energy is that of its equation's right side less the left, so it's negative where energy is released. What isn't in square brackets is a gas.", "series": [{"series": "On chlorides, heavier halides and chlorinated surfaces, a metal atom takes 1 C₂H₅ in exchange for the surface's halide", "what_changes": "the surface", "here": "δ-ZnCl₂(100)"}, {"series": "On δ-ZnCl₂(100), one Zn atom takes 1 of an anionic ligand in exchange for the surface's halide", "what_changes": "the ligand", "here": "C₂H₅"}, {"series": "On δ-ZnCl₂(100), one Zn atom takes one C₂H₅ after another", "what_changes": "their number", "here": 1}], "method": {"slab": "The slab was cut from the crystal, at r²SCAN+rVV10's lattice, as a stoichiometric and nonpolar one whose ending the learned potential PET-MAD chose. Both its sides were relaxed in r²SCAN+rVV10 before its lowest atoms were held. For this record DFT relaxed all but the 25 held atoms of the slab's 72 (Zn₂₄Cl₄₈), in a periodic cell of 14.26 by 14.26 Å at 64° (1.82 nm²) that is 30 Å high.", "dft": "Plane-wave PAW DFT in our DFT code, with a cutoff of 570 eV (around which the plane waves fade out), the Γ point alone, Gaussian smearing of 0.02 eV and a dipole correction. Each gas is one molecule in a box, at the same cutoff. Structures were converged on r²SCAN+rVV10's own forces, to 0.03 eV/Å unless a doubt says otherwise, by our optimiser, in which a learned potential only chooses the next point. Each energy is then a single point with a search for lower electronic states, magnetic ones included. The values in HSE06-D3(BJ), rev-vdW-DF2, RPBE and ωB97M-V are such single points on r²SCAN+rVV10's structures, and not those methods' own minima or saddles. RPBE has no dispersion term, so can put a state that dispersion binds, as it does a large adsorbed molecule, far too high.", "search": "Each changed surface was searched with the potential PET-MAD-S 1.6, learned from r²SCAN without spin, with D3(BJ) added, in 144 to 960 relaxations from random starts, short hot dynamics, ligands placed anew and hops of anions. Only forms in which every ligand is whole and bonded to the reacting atom, and no other metal atom has moved by over 1.6 Å, were counted. Those counts include a deeper search, from new starts and with more moves of anions, for the surface without its Zn atom and 2 Cl. The vacancy was also searched without the limit on moves. Molecules' shapes and spins were searched with the learned potential OrbMol-v2. DFT relaxed the lowest one or few of each, and its own lowest is given. A lower form may exist.", "crystal": "The bulk crystal is ZnCl₂ in the space group Pna2_1, relaxed in r²SCAN+rVV10, with a 4×3×4 mesh of k-points."}, "known_errors": ["This sort missed our check against the temperatures at which chlorosilanes and TiCl₄ begin to etch fluoride powders, which tests only an order. Over 17 cases, the energy of an atom's whole removal from one flat face in r²SCAN+rVV10 put 28 of 38 like pairs (74%) in the measured order, where the mark was 75% and chance gives 50%. Those cases rest on seven slabs, and no other ligand or sort of surface was tested.", "A search with twice the effort and another seed led DFT to a form of one of the changed surfaces over 0.1 eV lower in 11 of 46 repeated cases (by up to 1.33 eV). Those repeats were made without any deeper search. On halides, slabs with 1.5 to 2.1 times the atoms changed 12 cases' energies by 0.076 eV on average (2.1% of their mean size), and by at most 0.22. VASP, on the same structures and where it found the same total moments, changed 26 cases' energies by 0.035 eV on average (1.3% of their mean size), and by at most 0.18. A finer k-mesh changed 24 cases' energies by 0.007 eV on average (0.2% of their mean size), and by at most 0.08.", "With two or more ligands on the atom, one search alone can miss a far lower form. ", "Molecules and crystals passed our check of the changes between like cases, against measured or tabulated enthalpies, which include the vibrations that these energies lack. r²SCAN+rVV10's mean errors, with their shares of the enthalpies' mean size, were 0.17 eV (5%) for 19 sublimations of halides, 0.10 eV (9%) for 13 gaseous dimers and adducts, 0.31 eV (33%) for 9 gas reactions that each exchange two to four F for Cl (half of it from InF₃ alone) and 0.33 eV (35%) for 4 reactions that form gaseous acetylacetonates. In the first two groups its values mostly lie above the enthalpies. On r²SCAN+rVV10's structures the four shares were 4, 8, 50 and 52% in HSE06-D3(BJ); 11, 10, 39 and 46% in rev-vdW-DF2; 43, 42, 41 and 53% in RPBE; 4, 5, 35 and 24% in ωB97M-V.", "Energies are electronic ones, extrapolated to no smearing, with no zero-point, thermal or entropy terms and no spin–orbit coupling. They hold for this slab and coverage, and the slab's size wasn't varied for this case.", "These are differences between minima. No barrier was calculated, nor any decomposition of the ligands, and each gas is the one written molecule, though some would condense or form larger ones."], "values": [{"quantity": "energy to take up the last ligand from its acid", "definition": "[the starting surface] + C₂H₆ → [the surface with 1 C₂H₅ on its Zn atom and 1 Cl fewer] + HCl", "eV": {"r²SCAN+rVV10": 2.22, "HSE06-D3(BJ)": 2.23, "rev-vdW-DF2": 2.1, "RPBE": 2.27, "ωB97M-V": 2.22}, "agreement": "The 4 methods with dispersion agree on the sign, and span 0.13 eV, or 6% of r²SCAN+rVV10's value. RPBE, without dispersion, has the same sign as r²SCAN+rVV10."}, {"quantity": "energy for the atom to leave with its ligands", "definition": "[the surface with 1 C₂H₅ on its Zn atom and 1 Cl fewer] → [the surface without its Zn atom and 2 Cl] + ZnCl(C₂H₅)", "eV": {"r²SCAN+rVV10": 1.83, "HSE06-D3(BJ)": 1.85, "rev-vdW-DF2": 1.46, "RPBE": 0.27, "ωB97M-V": 1.76}, "agreement": "The 4 methods with dispersion agree on the sign, and span 0.39 eV, or 21% of r²SCAN+rVV10's value. RPBE, without dispersion, has the same sign as r²SCAN+rVV10."}, {"quantity": "energy for the atom to leave as its plain halide", "definition": "[the starting surface] → [the surface without its Zn atom and 2 Cl] + ZnCl₂", "eV": {"r²SCAN+rVV10": 2.59, "HSE06-D3(BJ)": 2.62, "rev-vdW-DF2": 2.22, "RPBE": 1.17, "ωB97M-V": 2.52}, "agreement": "The 4 methods with dispersion agree on the sign, and span 0.40 eV, or 15% of r²SCAN+rVV10's value. RPBE, without dispersion, has the same sign as r²SCAN+rVV10."}, {"quantity": "energy of the whole removal from this site", "definition": "[the starting surface] + C₂H₆ → [the surface without its Zn atom and 2 Cl] + ZnCl(C₂H₅) + HCl", "eV": {"r²SCAN+rVV10": 4.05, "HSE06-D3(BJ)": 4.08, "rev-vdW-DF2": 3.56, "RPBE": 2.55, "ωB97M-V": 3.98}, "agreement": "The 4 methods with dispersion agree on the sign, and span 0.52 eV, or 13% of r²SCAN+rVV10's value. RPBE, without dispersion, has the same sign as r²SCAN+rVV10."}, {"quantity": "energy of the vacancy's healing", "definition": "[the surface without its Zn atom and 2 Cl] → [the surface without its Zn atom and 2 Cl, with its other metal atoms free to change sites]", "eV": {"r²SCAN+rVV10": -0.78, "HSE06-D3(BJ)": -0.8, "rev-vdW-DF2": -0.72, "RPBE": -0.49, "ωB97M-V": -0.75}, "agreement": "The 4 methods with dispersion agree on the sign, and span 0.08 eV, or 10% of r²SCAN+rVV10's value. RPBE, without dispersion, has the same sign as r²SCAN+rVV10."}, {"quantity": "energy of the whole removal from the bulk crystal", "definition": "[one Zn atom's share of the bulk crystal] + C₂H₆ → ZnCl(C₂H₅) + HCl", "eV": {"r²SCAN+rVV10": 3.08, "HSE06-D3(BJ)": 3.08, "rev-vdW-DF2": 2.64, "RPBE": 1.82, "ωB97M-V": 3.03}, "agreement": "The 4 methods with dispersion agree on the sign, and span 0.44 eV, or 14% of r²SCAN+rVV10's value. RPBE, without dispersion, has the same sign as r²SCAN+rVV10."}], "notes": ["The energies of leaving and removal are to the vacancy at the atom's own site. Adding the energy of healing gives them once its neighbours have moved."], "states": {"about": "All of these are r²SCAN+rVV10's, unless a key names another method. An atom's number is its place in the cell, and a bonded neighbour is any atom within about 1.3 times the sum of the covalent radii. A slab's gap and edges are those of the whole thin slab at its k-points, surface states and underside included, so they aren't the material's own. Where a molecule has no bound empty level, its LUMO is a state of its box. The dipole is the whole cell's, and is positive where its positive end is on top. Numbers differ from state to state. Positions are those of the reacting atom, its ligands and their bonded neighbours, or of the atoms around a vacancy, with the vacuum along +z.", "each": [{"state": "the starting surface", "formula": "Zn₂₄Cl₄₈", "bonded_neighbours_Å": {"Zn21": "Cl45 2.27, Cl48 2.27, Cl63 2.29, Cl62 2.31"}, "bonds_that_tie_it_to_the_surface_Å": {"Zn21": [2.27, 2.27, 2.29, 2.31]}, "bader_charges_e": {"Zn21": 1.19}, "gap_eV": {"r²SCAN+rVV10": 3.82, "HSE06-D3(BJ)": 4.74}, "band_edges_from_the_vacuum_eV": {"r²SCAN+rVV10": {"highest_filled": -7.2, "lowest_empty": -3.38}, "HSE06-D3(BJ)": {"highest_filled": -7.83, "lowest_empty": -3.09}}, "dipole_e_Å": 0.49, "positions_Å": "Zn21 11.65 11.70 14.50; Cl45 13.78 12.43 14.23; Cl48 10.77 11.55 12.42; Cl62 10.35 13.33 15.52; Cl63 11.75 9.76 15.71"}, {"state": "the surface with 1 C₂H₅ on its Zn atom and 1 Cl fewer", "formula": "Zn₂₄C₂H₅Cl₄₇", "other_starts_relaxed_by_dft_lie_higher_by_eV": [0.06, 0.21, 0.31], "bonded_neighbours_Å": {"Zn21": "C72 2.02, Cl45 2.34, Cl48 2.34, Cl62 2.35"}, "bonds_that_tie_it_to_the_surface_Å": {"Zn21": [2.34, 2.34, 2.35]}, "ligands'_bonds_to_metal_atoms_Å": ["C₂H₅: C72–Zn11 2.29, C72–Zn21 2.02"], "rise_from_its_starting_place_Å": 0.16, "bader_charges_e": {"Zn21": 1.07, "C72": -0.39, "sum over the ligands": -0.35}, "gap_eV": {"r²SCAN+rVV10": 3.68, "HSE06-D3(BJ)": 4.5}, "band_edges_from_the_vacuum_eV": {"r²SCAN+rVV10": {"highest_filled": -6.85, "lowest_empty": -3.17}, "HSE06-D3(BJ)": {"highest_filled": -7.38, "lowest_empty": -2.89}}, "dipole_e_Å": 0.7, "positions_Å": "Zn11 12.57 7.84 14.45; Zn21 11.61 11.62 14.66; Cl45 13.75 12.48 14.27; Cl48 10.77 11.70 12.47; Cl62 10.34 13.36 15.60; C72 11.79 9.76 15.43; C73 11.23 9.45 16.81; H74 12.89 9.71 15.35; H75 11.22 9.30 14.60; H76 10.16 9.65 16.84; H77 11.70 10.09 17.56; H78 11.38 8.42 17.14"}, {"state": "C₂H₆", "formula": "C₂H₆", "bonded_neighbours_Å": {"H1": "C2 1.09"}, "bader_charges_e": {"H1": -0.02, "C2": 0.06}}, {"state": "HCl", "formula": "HCl", "bonded_neighbours_Å": {"H1": "Cl2 1.28"}, "bader_charges_e": {"H1": 0.29, "Cl2": -0.29}}, {"state": "the surface without its Zn atom and 2 Cl", "formula": "Zn₂₃Cl₄₆", "other_starts_relaxed_by_dft_lie_higher_by_eV": [0.04, 0.05, 0.1, 0.15, 0.31], "bonded_neighbours_Å": {"Cl47": "Zn15 2.44, Zn20 2.44, Zn19 2.46", "Cl44": "Zn15 2.26, Zn16 2.30", "Zn15": "Cl40 2.25, Cl41 2.26, Cl44 2.26, Cl47 2.44", "Zn19": "Cl57 2.24, Cl51 2.25, Cl55 2.25, Cl47 2.46", "Zn16": "Cl39 2.25, Cl60 2.26, Cl44 2.30, Cl59 2.32", "Zn11": "Cl38 2.26, Cl45 2.29, Cl58 2.29, Cl35 2.30", "Cl60": "Zn16 2.26, Zn9 2.28", "Zn9": "Cl33 2.26, Cl60 2.28, Cl42 2.30, Cl56 2.31"}, "gap_eV": {"r²SCAN+rVV10": 3.77, "HSE06-D3(BJ)": 4.7}, "dipole_e_Å": 0.41, "positions_Å": "Zn9 18.07 11.44 13.93; Zn11 4.97 19.63 13.51; Zn15 12.40 14.30 13.36; Zn16 15.79 14.43 14.36; Zn19 8.75 14.84 13.84; Cl44 13.97 13.02 14.37; Cl47 10.38 13.01 13.81; Cl60 17.35 13.09 15.32"}, {"state": "ZnCl(C₂H₅)", "formula": "ZnC₂H₅Cl", "bonded_neighbours_Å": {"Zn1": "C3 1.91, Cl2 2.08"}, "bader_charges_e": {"Zn1": 0.89, "Cl2": -0.61, "C3": -0.28}, "homo_lumo_gap_eV": {"r²SCAN+rVV10": 6.11, "HSE06-D3(BJ)": 6.59}, "positions_Å": "Zn1 8.09 8.58 7.71; Cl2 6.38 9.29 6.76; C3 9.67 7.93 8.58; C4 10.79 7.51 7.62; H5 9.37 7.09 9.21; H6 10.02 8.72 9.26; H7 10.48 6.71 6.95; H8 11.66 7.15 8.18; H9 11.13 8.34 7.00"}, {"state": "ZnCl₂", "formula": "ZnCl₂", "bonded_neighbours_Å": {"Zn1": "Cl3 2.05, Cl2 2.05"}, "bader_charges_e": {"Zn1": 1.09, "Cl3": -0.55}}, {"state": "the surface without its Zn atom and 2 Cl, with its other metal atoms free to change sites", "formula": "Zn₂₃Cl₄₆", "other_starts_relaxed_by_dft_lie_higher_by_eV": [0.44, 0.49], "bonded_neighbours_Å": {"Zn15": "Cl60 2.26, Cl59 2.27, Cl39 2.27, Cl40 2.28", "Cl60": "Zn20 2.25, Zn15 2.26", "Cl59": "Zn15 2.27, Zn19 2.27", "Zn20": "Cl60 2.25, Cl47 2.27, Cl49 2.27, Cl46 2.28", "Zn11": "Cl43 2.25, Cl45 2.27, Cl52 2.28, Cl56 2.31", "Cl45": "Zn10 2.27, Zn11 2.27", "Zn14": "Cl48 2.27, Cl38 2.28, Cl61 2.30, Cl58 2.31", "Zn10": "Cl51 2.25, Cl32 2.26, Cl45 2.27, Cl33 2.27"}, "gap_eV": {"r²SCAN+rVV10": 3.81, "HSE06-D3(BJ)": 4.74}, "dipole_e_Å": 0.57}]}, "run_times": ["r²SCAN+rVV10 relaxation in our DFT code, with the learned potential PET-MAD choosing the steps, 15 runs (69 to 78 atoms): 26 to 259 s each on 16 vCPUs (AMD EPYC, Intel Xeon).", "r²SCAN+rVV10 single point in our DFT code, with a search for lower electronic states, 15 runs (69 to 78 atoms): 45 to 227 s each on 16 vCPUs (AMD EPYC, AMD EPYC 9755, AMD EPYC 9R45, Intel Xeon, Intel Xeon 6975P-C).", "search for low forms with the learned potential PET-MAD and D3(BJ), 5 runs (69 to 78 atoms): 734 to 3,080 s each on 16 vCPUs (AMD EPYC, Intel Xeon).", "search for low forms with the learned potential PET-MAD and D3(BJ) (72 atoms): 1,075 s on 32 vCPUs (AMD EPYC).", "rev-vdW-DF2 single point in our DFT code, with a search for lower electronic states, 4 runs (69 to 78 atoms): 39 to 199 s each on 16 vCPUs (AMD EPYC, Intel Xeon).", "RPBE single point in our DFT code, with a search for lower electronic states, 4 runs (69 to 78 atoms): 20 to 161 s each on 16 vCPUs (AMD EPYC, Intel Xeon).", "HSE06-D3(BJ) single point in our DFT code, with a search for lower electronic states (72 atoms): 16 s on one H100.", "ωB97M-V single point in our DFT code, with a search for lower electronic states, 2 runs (69 to 72 atoms): 34 to 36 s each on one H200.", "HSE06-D3(BJ) single point in our DFT code, with a search for lower electronic states, 2 runs (69 to 78 atoms): 200 to 589 s each on 16 vCPUs (AMD EPYC, Intel Xeon).", "ωB97M-V single point in our DFT code, with a search for lower electronic states, 2 runs (69 to 78 atoms): 724 to 2,330 s each on 16 vCPUs (AMD EPYC, Intel Xeon).", "search for a molecule's low forms with the learned potential OrbMol-v2, 4 runs (2 to 9 atoms): 9 to 17 s each on 8 vCPUs (AMD EPYC, Intel Xeon).", "r²SCAN+rVV10 relaxation of a molecule in our DFT code, with the learned potential OrbMol-v2 choosing the steps, 4 runs (2 to 9 atoms): 13 to 18 s each on 16 vCPUs (AMD EPYC).", "r²SCAN+rVV10 single point of a molecule in our DFT code, with a search for lower electronic states, 4 runs (2 to 9 atoms): 37 to 53 s each on 8 vCPUs (AMD EPYC).", "rev-vdW-DF2 single point of a molecule in our DFT code, with a search for lower electronic states, 4 runs (2 to 9 atoms): 21 to 42 s each on 8 vCPUs (AMD EPYC).", "RPBE single point of a molecule in our DFT code, with a search for lower electronic states, 4 runs (2 to 9 atoms): 9 to 23 s each on 8 vCPUs (AMD EPYC).", "HSE06-D3(BJ) single point of a molecule in our DFT code, with a search for lower electronic states, 3 runs (2 to 8 atoms): 17 to 24 s each on 8 vCPUs (AMD EPYC).", "ωB97M-V single point of a molecule in our DFT code, with a search for lower electronic states, 3 runs (2 to 8 atoms): 60 to 72 s each on 8 vCPUs (AMD EPYC).", "HSE06-D3(BJ) single point of a molecule in our DFT code, with a search for lower electronic states (9 atoms): 14 s on one H200.", "ωB97M-V single point of a molecule in our DFT code, with a search for lower electronic states (9 atoms): 21 s on one H200.", "HSE06-D3(BJ) single point in our DFT code, with a search for lower electronic states (69 atoms): 14 s on one H200.", "r²SCAN+rVV10 single point of the bulk crystal in our DFT code, with a search for lower electronic states (12 atoms): 8 s on 16 vCPUs (AMD EPYC).", "rev-vdW-DF2 single point of the bulk crystal in our DFT code, with a search for lower electronic states (12 atoms): 7 s on 16 vCPUs (AMD EPYC).", "RPBE single point of the bulk crystal in our DFT code, with a search for lower electronic states (12 atoms): 6 s on 16 vCPUs (AMD EPYC).", "HSE06-D3(BJ) single point of the bulk crystal in our DFT code, with a search for lower electronic states (12 atoms): 15 s on one H200.", "ωB97M-V single point of the bulk crystal in our DFT code, with a search for lower electronic states (12 atoms): 20 s on one H200."]}